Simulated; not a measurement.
{"formula": "Rb3Pu3SnSe8", "space_group": "R-3m", "property": "orbital make-up of the electronic states", "method": {"name": "r²SCAN+rVV10, with Löwdin's projections of the states", "program": "our DFT code", "known_error": "In our tests on 61 crystals, our DFT code and VASP agreed within 0.05 eV on a centre and 1 point on a share nine times in ten, but another choice of orbitals often changes a share by 10 to 60% of itself, and typically moves a centre by 0.1 eV, or by 0.3 for an early metal's d and 0.7 for a metal's p."}, "notes": ["Our DFT code projects the states on free atoms' orbitals, made orthogonal by Löwdin's method, and our own script averages over energy, so counts and shares are approximate.", "A shell's centre is the mean energy of the middle 80% of its filled states, over all its element's atoms, and its marks are the means around their 10% and 90% points. Its count includes its share of the bonds, so a formally empty shell has one too.", "In reality the 5f states of Pu are much changed by spin–orbit coupling and by correlation, which are left out, so their figures are only a rough guide.", "Densities of states are of both spins, and are converged to about 5%, except beside narrow peaks and in dips. Those at the Fermi level are averaged over about 0.1 eV, so beside a steep edge they take in its tail.", "The empty d shell of Rb isn't projected on, though those of Ca, Sr and Ba are. So the other atoms' figures take in part of that weight, and can read up to about a fifth higher than they would beside one of those three.", "The rest of the states lies in shells that aren't named, such as most elements' outer s, or in no orbital, as between the atoms. Most metals' empty p shells aren't projected on, so their neighbours' counts and shares take in part of that weight.", "The d shell of Pu is wide enough to take in part of the neighbours' states, so its weight in the filled states and at the Fermi level can be too high.", "These states are calculated without spin–orbit coupling, which would split Rb 4p, Se 4p and Sn 5p.", "The remaining notes are on the crystal's structure and ground state.", "A partly filled 5f shell has several states in r²SCAN, and a calculation can end in one that is up to 0.1 eV per atom above the lowest, with another gap and another ranking of the magnetic orders.", "r²SCAN puts the filled 5f levels of plutonium too high and the empty ones too low, which can close a gap, and then makes its magnetic order unreliable.", "r²SCAN+rVV10 can give a metal moments that are too large, or that the real one lacks, and can choose the wrong order."], "caution": "The crystal's structure or ground state is in some doubt; see the notes after the results.", "structure": {"cell": {"a": 8.437, "c": 23.968}, "sites": [["Rb", "9d", 0.5, 0, 0.5], ["Pu", "9e", 0.5, 0, 0], ["Sn", "3a", 0, 0, 0], ["Se", "6c", 0, 0, 0.2668], ["Se", "18h", 0.1726, 0.8274, 0.6031]], "relaxed_in": "r²SCAN+rVV10", "starting_structure": "a calculated one from the Alexandria database"}, "values": {"filled_shells": {"Rb 4p": {"electrons_per_atom": 6.0, "centre_eV": -11.42, "lower_mark_eV": -11.8, "upper_mark_eV": -11.3}, "Pu 6d": {"electrons_per_atom": 2.0, "centre_eV": null, "lower_mark_eV": null, "upper_mark_eV": -1.8}, "Pu 5f": {"electrons_per_atom": 5.3, "centre_eV": -1.07, "lower_mark_eV": -2.2, "upper_mark_eV": -0.2}, "Sn 5s": {"electrons_per_atom": 1.4, "centre_eV": -7.09, "lower_mark_eV": -11.5, "upper_mark_eV": -2.2}, "Sn 5p": {"electrons_per_atom": 1.9, "centre_eV": null, "lower_mark_eV": null, "upper_mark_eV": -2.9}, "Se 4p": {"electrons_per_atom": 4.6, "centre_eV": -2.48, "lower_mark_eV": -3.8, "upper_mark_eV": -1.5}}, "states_at_the_fermi_level_per_eV_per_atom": null, "mean_states_per_eV_per_atom_in_ranges_from_the_fermi_level": {"−1.5 to 0 eV": 0.72, "−0.3 to 0 eV": 0.64, "0 to 0.3 eV": 0.19, "0 to 1.5 eV": 0.36}, "shares_at_the_fermi_level_percent": {"Pu 5f": 85, "Se 4p": 7, "Pu 6d": 3, "Sn 5s": 3, "the rest": 1}, "states_at_the_fermi_level_per_eV_per_atom_of_its_element": null}, "ground_state": {"method": "r²SCAN+rVV10", "program": "our DFT code", "energy_above_hull_meV_per_atom": 33, "magnetic_order": "ferromagnetic", "kind_of_order_is_decided_in_this_method": false}, "notes_on_the_results": {"notes": ["Part of Pu 6d lies far down, among the s bands, which pull its lower mark down to −12.8 eV, and can pull its centre too, which comes out at −4.54 eV, so neither is given as a value.", "Part of Sn 5p lies far down, among the s bands, which pull its lower mark down to −12.7 eV, and can pull its centre too, which comes out at −5.10 eV, so neither is given as a value.", "Energies are from the Fermi level, and states are counted down to −12 eV, or −17 for Rb 4p, Pu 6d, Sn 5s, Sn 5p and Se 4p. A shell may have gaps between its marks, so its centre is a mean and needn't be a level. Weight in a distant band can pull a mark far out, and the centre too.", "No value is given for the states at the Fermi level, since the states vary too steeply with energy there for an average to describe them.", "Within 1.5 eV of the Fermi level the density of states, per eV and atom and averaged over about 0.1 eV, is highest (1.47) at −1.20 eV. It stays above half of that from −1.33 to −0.83 eV. Unaveraged, it is under 0.002, as in a gap or a very light band, from about +1.04 to +1.59 eV.", "The remaining notes are on the crystal's structure and ground state.", "The ground state's moments on plutonium are the spins alone, without the orbital moments that spin–orbit coupling brings. The real moments on plutonium, and their order, may be quite different, or they may vanish.", "The magnetic order is undecided, since the lowest states are too close to rank with confidence."]}, "run_times": {"this_property": ["Our DFT code, r²SCAN+rVV10 single point with density of states (15 atoms, 5×5×5 k-mesh, 10×10×10 k-mesh for the density of states, spin-polarised): 3.3 min on 16 vCPUs (AMD EPYC)."]}}